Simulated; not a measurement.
{"formula": "Pt9AuGa2", "space_group": "P4/mmm", "property": "optical response and colour of a metal", "method": {"name": "r²SCAN", "program": "dft", "known_error": "In our tests on 21 metals, its reflectance near 633 nm missed the measured one by 4 percentage points in the median, but by 19 to 28 in copper, TiN and AuAl₂, and in an earlier test by 38 in VN."}, "notes": ["The spectrum is that of independent particles, without local fields or spin–orbit coupling. The free electrons' damping isn't calculated, but taken as 0.1 eV. The transitions between bands are smeared by 0.1 eV, and their lifetimes, which would smooth peaks and dips, are left out.", "A reflectance is a flat surface's at normal incidence, and the colour is that of its mirror reflection in daylight. They and ε are means over polarisations. The film is free-standing and has that mean ε, and the sunlight is AM1.5G. The sphere is far smaller than the wavelength, and a value for a range is a mean over photon energy. The dip is the lowest clear local minimum from 390 to 750 nm, and its place is only rough.", "The lowest plasmon is taken as the first energy at which ε₁ rises through zero with an ε₂ under 2, or under 5 if that zero is sharp."], "values": {"unscreened_plasma_energy_of_free_electrons_eV": 4.58, "least_unscreened_plasma_energy_over_polarisations_eV": 3.54, "polarisation_of_plasmon_and_onset": "across c", "lowest_plasmon_eV": null, "interband_onset_eV": null, "reflectance_percent": {"450 nm": 59, "550 nm": 67, "633 nm": 64, "650 nm": 63}, "permittivity_at_633_nm": {"ε1": -5.5, "ε2": 33}, "dip_in_reflectance": {"wavelength_nm": 740, "reflectance_percent": 60}, "interband_ε2": {"0.5 eV": 88, "0.75 eV": 59, "1 eV": 38, "1.25 eV": 32, "1.5 eV": 29, "2 eV": 32, "3 eV": 13, "5 eV": 5.8}, "plasmonic_quality_−ε1/ε2_at_633_nm": 0.17, "colour_CIELAB": {"L*": 85, "a*": -5, "b*": 5, "C*": 7}, "sunlight_absorbed_by_an_opaque_piece_percent": 33, "daylight_through_a_10_nm_film_percent": 15, "width_of_hyperbolic_range_eV": 0.0, "absorption_of_a_small_sphere_in_water_um2_per_um3": {"400 to 700 nm": 14, "700 to 1350 nm": 4.3}, "mean_interband_ε2_from_800_to_2500_nm": 46}, "structure": {"cell": {"a": 3.925, "c": 11.864}, "sites": [["Pt", "1a", 0, 0, 0], ["Pt", "2e", 0, 0.5, 0.5], ["Pt", "2g", 0, 0, 0.3387], ["Pt", "4i", 0, 0.5, 0.1753], ["Au", "1c", 0.5, 0.5, 0], ["Ga", "2h", 0.5, 0.5, 0.331]], "relaxed_in": "r²SCAN", "starting_structure": "a calculated one from the Alexandria database"}, "ground_state": {"method": "r²SCAN", "program": "dft", "energy_above_hull_meV_per_atom": 49, "magnetic_order": "none"}, "notes_on_the_results": {"notes": ["The free electrons' plasma energy is 4.58 eV (5.0 across c and 3.5 along c). The plasmon is given for light polarised across c, where the crystal conducts best. That polarisation's ε₁ first rises through zero at 5.54 eV, but with an ε₂ of 6.0 that is too damped to count as a plasmon. That polarisation has no plasmon up to 24 eV.", "For light polarised across c, the ε₂ of the transitions between bands is already over 1 at 0.3 eV, the lowest energy that is looked at, so no onset is given.", "At 633 nm, depending on the polarisation, it reflects 62% across c and 68% along c, a contrast of 5 points by the unrounded values.", "The absorption of a small sphere of it in water has no strong, clear peak between 0.5 and 5 eV, but rises to 77 μm² per μm³ by 5 eV. The sphere's plasmon needs ε₁ near −3.5 and a small ε₂.", "From 1.46 eV to 1.81 eV, ε₁ is negative for one polarisation and positive for another, and that is the widest of several such stretches. But to count as hyperbolic it has to be larger in size than ε₂ in both, and no such range is 0.05 eV wide. Within that stretch it comes nearest at 1.63 eV, where ε is −3.7 + 26i across c and 5.0 + 35i along c."]}, "run_times": {"this_property": ["r²SCAN single point with independent-particle optics (12 atoms, 324 k-points, 162-point k-mesh for the optics, 207 bands, k·p interpolation between the k-points): 3.2 min on 4 vCPUs (Intel Xeon)."]}}